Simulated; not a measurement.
{"formula": "K2Np2PuSe6", "space_group": "C2/m", "property": "magnetic ground state among collinear orders", "method": {"name": "r²SCAN+rVV10", "program": "dft", "known_error": "On compounds of Ce, Yb and the actinides in our tests, it told rightly whether a magnet has a net moment or is an antiferromagnet in 29 of 41, and gave moments to 30 of 43 that have no magnetic order."}, "notes": ["The moments are spins alone, and a site's is that within a sphere whose radius is about 0.4 of its atom's shortest bond.", "A label such as Se1 counts that element's sites, in the structure's order.", "The values with spin–orbit coupling rest on a further run, with no atom moved and the spins started along c. All the others leave it out. A small change in an actinide's spin doesn't show that the coupling matters little.", "The polarisation is averaged over about 0.1 eV.", "A partly filled 5f shell has several states in r²SCAN, and a calculation can end in one that is up to 0.1 eV per atom above the lowest, with another gap and another ranking of the magnetic orders.", "The moments on neptunium and plutonium are the spins alone, without the orbital moment, which opposes the spin and is usually as large or larger. The real moments on neptunium and plutonium, and their order, may be quite different, or they may vanish. With five 5f electrons plutonium's real moment is about 1 μB at most, and with six it is zero, so a larger spin here doesn't mean a larger real moment.", "r²SCAN+rVV10 can give a metal moments that are too large, or that the real one lacks, and can choose the wrong order."], "caution": "Some of these results are doubtful; see the notes after them.", "structure": {"cell": {"a": 7.316, "b": 12.619, "c": 8.005, "beta": 107.51}, "sites": [["K", "4g", 0, 0.1676, 0], ["Np", "4h", 0, 0.3338, 0.5], ["Pu", "2c", 0, 0, 0.5], ["Se", "4i", 0.2622, 0, 0.2941], ["Se", "8j", 0.2347, 0.1653, 0.7055]], "relaxed_in": "r²SCAN+rVV10", "starting_structure": "a calculated one from the Alexandria database"}, "values": {"magnetic_order": "ferromagnetic", "kind_of_order_is_decided_in_this_method": true, "net_moment_μB_per_formula_unit": 12.0, "magnetisation_T": 0.4, "site_moments_μB": {"Np": 3.53, "Pu": 4.63, "Se1": -0.1, "Se2": -0.09}, "spin_polarisation_at_fermi_level_percent": 100, "whole_band_gap_of_the_insulating_spin_eV": 3.2, "with_spin_orbit": {"sizes_of_spin_moments_μB": {"Np": 3.36, "Pu": 4.46}, "net_spin_moment_μB_per_formula_unit": 11.6}, "without_it_on_the_same_k_points": {"sizes_of_spin_moments_μB": {"Np": 3.52, "Pu": 4.64}, "net_spin_moment_μB_per_formula_unit": 12.0}, "list_of_orders": [{"order": "parallel spins", "energy_meV_per_magnetic_atom": 0}, {"order": "spins opposed in all of the Np–Np pairs at 4.18 Å, half of the Np–Pu pairs at 4.19 Å, half at 4.22 Å and all of the Np–Np pairs at 8.03 Å", "energy_meV_per_magnetic_atom": 6.6}, {"order": "spins opposed in none of the Np–Np pairs at 4.18 Å, none of the Np–Pu pairs at 4.19 Å, all at 4.22 Å and none of the Np–Np pairs at 8.03 Å", "energy_meV_per_magnetic_atom": 12.7}, {"order": "Np opposed to Pu (spins opposed in none of the Np–Np pairs at 4.18 Å, all of the Np–Pu pairs at 4.19 Å, all at 4.22 Å and none of the Np–Np pairs at 8.03 Å)", "energy_meV_per_magnetic_atom": 39}]}, "ground_state": {"method": "r²SCAN+rVV10", "program": "dft", "energy_above_hull_meV_per_atom": 17}, "notes_on_the_results": {"notes": ["By their coarse meshes of k-points, the list's energies can be several meV off.", "This is the lowest state found from 15 collinear starts. The list's distances and energies, per Np or Pu atom, are from rougher runs with fewer k-points, on the structure relaxed from parallel spins. With the two compared states relaxed and with the full k-points, the best other state lies 19.9 meV per Np or Pu atom higher. The gap depends on the magnetic order: on the k-points of the final runs in r²SCAN+rVV10, an order with opposed spins at +19.9 meV per Np or Pu atom has a gap of about 0.6 eV, where the given order has none. The list leaves out further states, from +19.5 up.", "It is a half-metal, with its gap in the minority spin. r²SCAN puts the filled 5f levels of neptunium and plutonium too high and the empty ones too low, which can close a gap, and then makes its magnetic order and spin polarisation unreliable."]}}